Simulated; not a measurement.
{"formula": "ScPaS3", "space_group": "Cmcm", "property": "magnetic ground state among collinear orders", "method": {"name": "r²SCAN", "program": "dft", "known_error": "On compounds of Ce, Yb and the actinides in our tests, it told rightly whether a magnet has a net moment or is an antiferromagnet in 29 of 41, and gave moments to 30 of 43 that have no magnetic order. Its competing phases and elements may have used any of our builds. Put on one zero, their energies agreed within 0.13 meV per atom in nine of ten, but about one magnetic run in fifty ended in another state."}, "notes": ["The moments are spins alone, and a site's is that within a sphere whose radius is about 0.4 of its atom's shortest bond.", "The values with spin–orbit coupling rest on a further run, with no atom moved and the spins started along c. All the others leave it out.", "Few compounds of Pa have been made, so a missing competing phase is likelier than usual.", "A partly filled 5f shell has several states in r²SCAN, and a calculation can end in one that is up to 0.1 eV per atom above the lowest, with another gap and another ranking of the magnetic orders.", "The moments on protactinium are the spins alone, without the orbital moment, which opposes the spin and is usually as large or larger. The real moments on protactinium, and their order, may be quite different, or they may vanish.", "The fillings of the 5f orbitals in these states weren't compared, so some of the difference between them may not be a coupling of the spins.", "r²SCAN puts the filled 5f levels of protactinium too high and the empty ones too low, so the real gap may be much wider than r²SCAN's.", "The ground state's two gaps alone don't show whether spin–orbit coupling has inverted the bands."], "caution": "Some of these results are doubtful; see the notes after them.", "structure": {"cell": {"a": 3.746, "b": 12.155, "c": 9.216}, "sites": [["Sc", "4a", 0, 0, 0], ["Pa", "4c", 0, 0.2473, 0.25], ["S", "4c", 0, 0.9159, 0.25], ["S", "8f", 0, 0.359, 0.5625]], "relaxed_in": "r²SCAN", "starting_structure": "a guess, made by putting other elements into another crystal's structure, and relaxing or resizing it with learned potentials"}, "values": {"magnetic_order": "antiferromagnetic", "kind_of_order_is_decided_in_this_method": true, "net_moment_μB_per_formula_unit": 0.0, "site_moments_μB": {"Pa": [1.16, -1.16]}, "with_spin_orbit": {"sizes_of_spin_moments_μB": {"Pa": 1.02}}, "without_it_on_the_same_k_points": {"sizes_of_spin_moments_μB": {"Pa": 1.16}}, "list_of_orders": [{"order": "the ground state's order (spins opposed in none of the Pa–Pa pairs at 3.73 Å, all at 4.97 Å and none at 6.38 Å)", "energy_meV_per_magnetic_atom": -33}, {"order": "spins opposed in none of the Pa–Pa pairs at 3.73 Å, none at 4.97 Å and all at 6.38 Å", "energy_meV_per_magnetic_atom": -26}, {"order": "spins opposed in none of the Pa–Pa pairs at 3.73 Å, half at 4.97 Å and all at 6.38 Å", "energy_meV_per_magnetic_atom": -17.4}, {"order": "spins opposed in none of the Pa–Pa pairs at 3.73 Å, half at 4.97 Å and none at 6.38 Å", "energy_meV_per_magnetic_atom": -15.2}, {"order": "parallel spins", "energy_meV_per_magnetic_atom": 0}, {"order": "spins opposed in all of the Pa–Pa pairs at 3.73 Å, half at 4.97 Å and half at 6.38 Å", "energy_meV_per_magnetic_atom": 111}]}, "ground_state": {"method": "r²SCAN", "program": "dft", "energy_above_hull_meV_per_atom": 0}, "notes_on_the_results": {"notes": ["By their coarse meshes of k-points, the list's energies can be several meV off.", "Spins are parallel out to 3.75 Å, and opposed in all of the Pa–Pa pairs at 4.97 Å and in none at 6.36 Å. The spins form alternating (001) layers, 4.6 Å apart.", "This is the lowest state found from ten collinear starts. The list's distances and energies, per Pa, are from rougher runs with fewer k-points, on the structure relaxed from parallel spins. With the two compared states relaxed and with the full k-points, this state lies 34 meV per Pa below parallel spins. The list leaves out further states, from −4.1 up."]}}